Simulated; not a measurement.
{"formula": "CsEuAsS3", "space_group": "P2_1/c", "property": "effective masses", "method": {"name": "r²SCAN+rVV10 without spin–orbit coupling or phonons, as the bare bands' conductivity masses, averaged over each edge's carriers at 300 K", "program": "The DFT code and BoltzTraP2 26.3.1", "known_error": "We have no test on magnets or on bands as narrow as its holes', whose masses depend strongly on the functional, and whose real carriers often hop as small polarons."}, "notes": ["A carrier's mass is the harmonic mean over directions.", "The distance to the next band is the least at one k-point, among the states within 0.1 eV of the edge.", "A density-of-states mass is that of one band with both spins which would hold as many carriers.", "Spin–orbit coupling on its heavy atoms can change the masses markedly.", "The moments are held in their order, which a real crystal may have lost at 300 K. Another order, even of nearly the same energy, can halve or double a heavy mass.", "Values are capped at 50 mₑ. A heavier mass is only rough, and the interpolation's noise can make it far too light.", "r²SCAN+rVV10 puts europium's filled 4f states too high, so the holes here may be theirs where a real crystal's aren't.", "Coordinates of k are in the reciprocal axes of the conventional cell.", "The remaining notes are on the crystal's structure and ground state.", "r²SCAN can make the volume of a compound of divalent Eu 5% too small.", "r²SCAN puts europium's filled 4f states too high, so the real gap may be much wider than r²SCAN's.", "r²SCAN+rVV10 can choose the wrong magnetic order, or give one to a crystal that really has none."], "caution": "Some of these results are doubtful; see the notes after them.", "structure": {"cell": {"a": 9.391, "b": 8.35, "c": 8.78, "beta": 104.39}, "sites": [["Cs", "4e", 0.0907, 0.0735, 0.2234], ["Eu", "4e", 0.4388, 0.7199, 0.464], ["As", "4e", 0.2868, 0.0481, 0.6508], ["S", "4e", 0.1819, 0.6893, 0.0771], ["S", "4e", 0.2657, 0.0805, 0.898], ["S", "4e", 0.4697, 0.0219, 0.2845]], "relaxed_in": "r²SCAN+rVV10", "starting_structure": "a measured one from the Crystallography Open Database"}, "values": {"electron_mass_mₑ": 1.8, "electron_masses_by_direction_mₑ": {"at 18° from the normal to the bc plane": 1.3, "at 18° from c": 1.9, "along b": 3.3}, "electron_density_of_states_mass_mₑ": 2.4, "effective_density_of_conduction_states_at_300_K_per_cm3": 9e+19, "conduction_bottom_at": "near k = (0.5, 0.3, 0)", "distance_to_the_next_conduction_band_of_its_spin_eV": 0.0, "distance_to_the_conduction_bottom_of_the_other_spin_eV": 0.08, "hole_mass_mₑ": "over 50", "hole_masses_by_direction_mₑ": {"along c": "over 50", "along b": "over 50", "normal to the bc plane": "over 50"}, "hole_density_of_states_mass_mₑ": 23, "effective_density_of_valence_states_at_300_K_per_cm3": 2.8e+21, "valence_top_at": "Γ", "distance_to_the_next_valence_band_of_its_spin_eV": 0.0, "distance_to_the_valence_top_of_the_other_spin_eV": 2.04}, "ground_state": {"method": "r²SCAN+rVV10", "program": "dft", "energy_above_hull_meV_per_atom": 12, "magnetic_order": "ferromagnetic", "kind_of_order_is_decided_in_this_method": false}, "notes_on_the_results": {"notes": ["Holes, whose edge lies at Γ: 120 mₑ along c, 130 along b and 1900 normal to the bc plane, with a harmonic mean of 190. Their density-of-states mass, that of one band with both spins which would hold as many carriers as all their valleys do, is 23.1 mₑ. At the edge's own wavevector, the next band of its spin lies 0.04 eV lower. Among the states within 0.1 eV of the edge, that vertical distance falls to zero. The other spin's edge lies about 2.04 eV lower.", "The gap of these bands, 0.45 eV, is well under HSE06's, 2.08, so their edges may be other states than the real ones, or have other shapes.", "The remaining notes are on the crystal's structure and ground state.", "The magnetic order is undecided, since the lowest states are too close to rank with confidence."]}, "run_times": {"this_property": ["r²SCAN+rVV10 single point with band energies, 7 runs (24 atoms, 60 k-points, spin-polarised): from 33 s (bands at 1 k-point) to 4.1 min (bands at 320 k-points) on 16 vCPUs (AMD EPYC), summing to 14 min.", "BoltzTraP2, band interpolation and Boltzmann transport (24 atoms, 36 bands, 602 irreducible k-points): 21 s on 4 vCPUs (Intel Xeon).", "Together these used 3.9 vCPU-hours."]}}